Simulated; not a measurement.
{"formula": "Cs6PoO6", "space_group": "R-3", "property": "refractive index and optical absorption", "method": {"name": "r²SCAN by independent particles, moved to HSE06's gap, without excitons, local fields, phonons or spin–orbit coupling", "program": "dft", "known_error": "In our tests on 54 crystals with direct gaps over 1.2 eV, it missed the refractive index measured below the gap by 3% on average, while Abbe numbers were about a quarter too high, and absorption near the edge was often only half the measured."}, "notes": ["If p, d or f levels of Po form a band edge, spin–orbit coupling mixes them, which can brighten a weak or forbidden transition, though not one that parity forbids.", "The onsets share the error of HSE06's gap. In our tests on 150 semiconductors to which it gave 1 to 4 eV, HSE06 missed the measured gap by 0.3 eV on average, and was up to about 1 eV too narrow in ionic ones.", "The remaining notes are on the crystal's structure and ground state.", "Nearly all the compounds of Po from which the hull is built are copies of like elements' compounds, so a missing competing phase is likelier than usual."], "caution": "The crystal's structure or ground state is in some doubt; see the notes after the results.", "values": {"refractive_index_at_long_wavelengths": 1.89, "electronic_permittivity": 3.57, "refractive_index_at_589_nm": 1.96, "refractive_index_at_589_nm_by_polarisation": {"across c": 1.97, "along c": 1.96}, "birefringence_at_long_wavelengths": 0.009, "birefringence_at_589_nm": 0.012, "abbe_number": null, "onset_of_direct_absorption_at_1_per_μm_eV": 3.13, "onset_above_band_gap_eV": 0.45, "onset_of_direct_absorption_at_10_per_μm_eV": 3.32, "direct_absorption_at_589_nm_per_μm": 0, "efficiency_of_an_ideal_solar_cell_0.5_μm_thick_by_direct_absorption_percent": 3.4}, "structure": {"cell": {"a": 10.699, "c": 9.771}, "sites": [["Cs", "18f", 0.0465, 0.2455, 0.6699], ["Po", "3a", 0, 0, 0], ["O", "18f", 0.0281, 0.1721, 0.1236]], "relaxed_in": "r²SCAN", "starting_structure": "a guess, made by putting other elements into another crystal's structure, with its cell estimated from like compounds, by learned potentials and a fit to DFT's volumes"}, "ground_state": {"method": "r²SCAN", "program": "dft", "energy_above_hull_meV_per_atom": 0, "magnetic_order": "none"}, "notes_on_the_results": {"notes": ["Every transition is moved up by 0.90 eV, which makes the least direct gap 2.68 eV, as in HSE06. That is also its band gap.", "The transition across r²SCAN's least direct gap, at Γ, is forbidden or nearly so: its Kane energy 2|p|²/m is under 0.01 eV. The first transition at that point whose mean Kane energy is 1 eV or more lies 0.50 eV higher.", "Direct absorption that is under 1 per μm, but can still matter in a thick piece, begins at the least direct gap of 2.68 eV.", "Up to 10 eV, the mean ε₂, smoothed by 0.1 eV, has 5 peaks, of which the lowest in energy and the most prominent are 2.4 at 3.6 eV, 1.0 at 4.3 eV, 6.7 at 6.8 eV and 3.5 at 7.8 eV.", "The mean index rises by 0.0721 from 656 to 486 nm, for an Abbe number of 13.4, which doesn't count, since the crystal absorbs at or near those wavelengths.", "Sunlight (AM1.5G) offers 4.2 mA/cm² above the band gap of 2.68 eV, of which a film 500 nm thick on a mirror, with no reflection at its front, absorbs 1.6. With only the radiative loss of a perfect absorber with that gap, a film's efficiency would be 3.4%.", "The remaining notes are on the crystal's structure and ground state.", "Spin–orbit coupling narrows the gap in r²SCAN little, if at all. In our tests on such compounds of Pb, Bi or Po, that gap was typically 20 to 30% narrower than HSE06's, which may itself be too wide."]}, "run_times": {"this_property": ["HSE06 single point with band energies (13 atoms, 54 k-points, bands at 2 k-points): 64 s on 16 vCPUs (Intel Xeon).", "r²SCAN single point with independent-particle optics, 2 runs (13 atoms, 4×4×4 k-mesh): 20 s (1 k-point for the optics, 23 empty bands) and 9.9 min (60 empty bands, k·p interpolation between the k-points) on 4 vCPUs (Intel Xeon).", "Together these used 58 vCPU-minutes."]}}